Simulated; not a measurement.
{"formula": "SrGe2O5", "space_group": "C2/c", "property": "Seebeck coefficient against doping and temperature", "of": {"carriers": "electrons"}, "method": {"name": "Boltzmann equation at a constant relaxation time, on r²SCAN's bands with spin–orbit coupling", "program": "The DFT code and BoltzTraP2 26.3.1"}, "notes": ["BoltzTraP2 interpolated the bands from 235 k-points that symmetry leaves distinct, and misses further points near the edges by about 1 meV.", "Each mass is that of one parabolic band with as many electrons and the same conductivity or Seebeck coefficient.", "The values without an axis are for grains of all orientations side by side. In so low a symmetry the axes are the conductivity's principal ones, which are found anew at each doping and temperature.", "While one sign of carrier conducts, the coefficient depends on how the relaxation time changes with energy, and not on its length. The second set of values has scattering in proportion to the density of states, which in doped crystals missed measurements by more, nearly always falling short, and sometimes had the wrong sign.", "The highest power factor is sought among the dopings of 10¹⁷ to 10²¹ per cm³ that give the coefficient the carriers' own sign, and leave the Fermi level within 0.5 eV of the gap.", "Doping only moves the Fermi level in the static crystal's bands, which is crude at 10²¹ per cm³. Phonon drag and polarons are left out, and whether the crystal can be so doped or so heated isn't calculated.", "The remaining notes are on the crystal's structure and ground state.", "The gap in r²SCAN is typically 20 to 30% too narrow, by our tests."], "caution": "Some of these results are doubtful; see the notes after them.", "structure": {"cell": {"a": 6.701, "b": 8.995, "c": 6.923, "beta": 112.67}, "sites": [["Sr", "4e", 0, 0.3352, 0.25], ["Ge", "4a", 0, 0, 0], ["Ge", "4e", 0, 0.6918, 0.25], ["O", "4e", 0, 0.063, 0.25], ["O", "8f", 0.1008, 0.1963, 0.6], ["O", "8f", 0.1957, 0.4279, 0.9248]], "relaxed_in": "r²SCAN", "starting_structure": "a guess, made by putting other elements into another crystal's structure, and relaxing or resizing it with learned potentials"}, "values": {"net_doping_per_cm3": [1e+18, 1e+19, 1e+20, 1e+21], "seebeck_coefficient_microvolt_per_K": {"300 K": [-359, -173, -50, null], "600 K": [-449, -256, -95, null], "900 K": [-503, -308, -132, null]}, "seebeck_coefficient_with_scattering_by_density_of_states_microvolt_per_K": {"300 K": [-309, -132, -29, null], "600 K": [-399, -208, -60, null], "900 K": [-451, -257, -89, null]}, "seebeck_coefficient_by_axis_microvolt_per_K": {"best conducting": {"300 K": [-359, -173, -50, null], "600 K": [-449, -256, -95, null], "900 K": [-504, -308, -133, null]}, "second": {"300 K": [-359, -173, -50, null], "600 K": [-449, -256, -95, null], "900 K": [-503, -308, -133, null]}, "third": {"300 K": [-359, -173, -50, null], "600 K": [-449, -255, -95, null], "900 K": [-503, -307, -132, null]}}, "conductivity_over_relaxation_time_1e18_per_ohm_m_s": {"300 K": [0.079, 0.78, 7.2, null], "600 K": [0.076, 0.75, 7.1, null], "900 K": [0.073, 0.73, 6.9, null]}, "conductivity_over_relaxation_time_by_axis_1e18_per_ohm_m_s": {"best conducting": {"300 K": [0.082, 0.81, 7.5, null], "600 K": [0.079, 0.78, 7.4, null], "900 K": [0.076, 0.76, 7.2, null]}, "second": {"300 K": [0.081, 0.8, 7.4, null], "600 K": [0.078, 0.78, 7.3, null], "900 K": [0.075, 0.75, 7.1, null]}, "third": {"300 K": [0.073, 0.72, 6.7, null], "600 K": [0.07, 0.7, 6.5, null], "900 K": [0.068, 0.67, 6.4, null]}}, "fermi_level_above_the_conduction_band_bottom_eV": {"300 K": [-0.04, 0.03, 0.21, null], "600 K": [-0.14, -0.01, 0.2, null], "900 K": [-0.26, -0.07, 0.18, null]}, "conductivity_mass_in_electron_masses": {"300 K": [0.36, 0.36, 0.39, null], "600 K": [0.37, 0.37, 0.4, null], "900 K": [0.39, 0.39, 0.41, null]}, "seebeck_mass_in_electron_masses": {"300 K": [0.35, 0.35, 0.36, null], "600 K": [0.35, 0.36, 0.36, null], "900 K": [0.36, 0.36, 0.37, null]}, "highest_power_factor_over_relaxation_time_1e10_W_per_m_K2_s": {"300 K": 2.4, "600 K": 6.7, "900 K": 12}, "doping_at_that_power_factor_per_cm3": {"300 K": 2e+19, "600 K": 5e+19, "900 K": 1e+20}, "seebeck_coefficient_at_that_power_factor_microvolt_per_K": {"300 K": -131, "600 K": -136, "900 K": -135}, "gap_of_these_bands_eV": 3.21}, "ground_state": {"method": "r²SCAN", "program": "dft", "energy_above_hull_meV_per_atom": 11, "magnetic_order": "none"}, "notes_on_the_results": {"notes": ["The bands have a gap of 3.21 eV, against a gap of 3.21 eV without spin–orbit coupling.", "Within 0.3 eV of their bottom, the conduction bands have minima at Γ (one valley).", "A null Seebeck coefficient at one doping is where the Fermi level would lie over 0.5 eV beyond the gap, which wasn't calculated."], "on_the_method": {"known_error": "In our only tests with gaps over 1 eV in r²SCAN, on three oxides and TiCoSb, whose gaps reach 2.2 eV, it fell short of all 14 measured coefficients, typically by a third."}}, "run_times": {"this_property": ["r²SCAN+SOC single point with band energies, 3 runs (16 atoms, 48 k-points): from 19 s (bands at 40 k-points) to 39 s (bands at 159 k-points) on 16 vCPUs (AMD EPYC), summing to 84 s.", "BoltzTraP2, band interpolation and Boltzmann transport (16 atoms, 9 bands, 235 irreducible k-points): 11 s on 4 vCPUs (Intel Xeon).", "BoltzTraP2, band interpolation and search for valleys (16 atoms, 9 bands, 235 irreducible k-points): 4 s on 4 vCPUs (Intel Xeon).", "Together these used 23 vCPU-minutes."]}}